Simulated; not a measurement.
{"formula": "Mg2Pd6Ag", "space_group": "P4_2/mnm", "property": "relaxed structure and formation energy", "method": {"name": "r²SCAN", "program": "dft", "known_error": "On alloys and other crystals with few anions or none in our tests, it missed measured formation enthalpies by 0.05 eV per atom and volumes by 1.5% on average. Its competing phases and elements may have used any of our builds. Put on one zero, their energies agreed within 0.13 meV per atom in nine of ten, but about one magnetic run in fifty ended in another state."}, "notes": ["A learned potential took the relaxation's first steps, and DFT finished it. No distortion of lower symmetry was looked for, except any that an order of spins or orbitals brings, so the crystal may be unstable against one.", "The hull is built from a list of measured and predicted phases of these elements, in the same method. Most of those were relaxed by a learned potential and then loosely by DFT, which in a few left the potential's cell as it was.", "In our tests the cohesive energies of 22 transition metals missed by 0.4 eV per atom on average, and a compound carries its elements' errors in proportion.", "The states at the Fermi level are averaged over about 0.1 eV.", "A label such as Pd1 counts that element's sites, in the structure's order.", "The formation energy is relative to hcp Mg, fcc Pd (ferromagnetic in r²SCAN, unlike the real metal; the moments lower that metal by about 10 meV per Pd atom) and fcc Ag.", "Our list of phases has no other structure of this formula, so none was compared."], "structure": {"cell": {"a": 8.303, "c": 4.031}, "sites": [["Mg", "4f", 0.3239, 0.3239, 0], ["Pd", "4g", 0.3389, 0.6611, 0], ["Pd", "8i", 0.0043, 0.6652, 0], ["Ag", "2a", 0, 0, 0]], "relaxed_in": "r²SCAN", "before_relaxation": {"source": "a calculated one from the Alexandria database", "space_group": "P4_2/mnm", "cell": {"a": 8.358, "c": 4.097}, "sites": [["Mg", "4f", 0.3232, 0.3232, 0], ["Pd", "4g", 0.3395, 0.6605, 0], ["Pd", "8i", 0.0056, 0.6651, 0], ["Ag", "2a", 0, 0, 0]]}}, "values": {"formation_energy_eV_per_atom": -0.413, "energy_above_hull_meV_per_atom": 12, "cohesive_energy_eV_per_atom": 3.85, "band_gap_eV": 0.0, "states_at_fermi_level_per_eV_per_atom": 0.38, "unenhanced_sommerfeld_coefficient_mJ_per_K2_per_mol_of_atoms": 0.91, "density_g_per_cm3": 9.5, "volume_Å3_per_atom": 15.44, "magnetic_order": "none", "dimensions_of_bonding": 3, "is_polar": false, "nearest_neighbours_Å": {"Mg–Pd": 2.73, "Pd–Ag": 2.76}, "neighbours": {"Mg": "10 Pd (2 at 2.73, 2 at 2.78 and 6 at 2.80 Å) and 2 Ag at 2.89 Å [cuboctahedron]", "Pd1": "2 Ag at 2.76 Å, 4 Mg (2 at 2.78 and 2 at 2.80 Å) and 6 Pd (2 at 2.78 and 4 at 2.83 Å) [cuboctahedron]", "Pd2": "3 Mg (1 at 2.73 and 2 at 2.80 Å), 8 Pd at 2.74 to 2.83 Å and 1 Ag at 2.78 Å [cuboctahedron]", "Ag": "8 Pd (4 at 2.76 and 4 at 2.78 Å) and 4 Mg at 2.89 Å [cuboctahedron]"}, "lowest_mixture_of_other_formulas": [{"formula": "MgPd3", "space_group": "I4/mmm", "share_of_atoms": 0.741, "formation_energy_eV_per_atom": -0.471, "structure_is_from": "the Materials Project"}, {"formula": "PdAg3", "space_group": "P4/mmm", "share_of_atoms": 0.148, "formation_energy_eV_per_atom": -0.075, "structure_is_by_analogy": true}, {"formula": "MgPd2", "space_group": "Pnma", "share_of_atoms": 0.111, "formation_energy_eV_per_atom": -0.587, "structure_is_from": "the Materials Project"}], "energy_above_that_mixture_meV_per_atom": 12}, "notes_on_the_results": {"notes": ["The relaxed crystal is itself among the listed phases, one from Alexandria.", "No lower state came from starting with parallel spins."]}, "run_times": {"relaxation_and_ground_state": ["The learned potential PET-MAD, first guess at the structure, which DFT may not use (18 atoms): 19 s on 4 vCPUs (AMD EPYC).", "r²SCAN single point, 5 runs (18 atoms): from 8 s (108 k-points, light settings) to 68 s (300 k-points) on 4 vCPUs, summing to 2.3 min.", "r²SCAN relaxation (18 atoms, 160 k-points, 4 steps): 12 s on 16 vCPUs (Intel Xeon).", "r²SCAN single point with band energies (18 atoms, 160 k-points, bands at 103 k-points): 16 s on 16 vCPUs (AMD EPYC).", "Together these used 18 vCPU-minutes."]}}